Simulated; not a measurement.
{"material": "amorphous SiO₂/largely crystalline HfO₂ with an oxide layer of 75% B and 25% Lu", "family": "dipole layers between amorphous silica and largely crystalline hafnia", "design": {"dopant": "Lu", "codopant": "B", "share": 75}, "added_cations_1e14_per_cm2": {"B": 5.44, "Lu": 1.81}, "method": "Learned potentials made this structure. NEP89 quenched the two films, and PET-MAD relaxed them, and then, with every mass set to 25 u, melted the middle of the stack at 5000 K, held it at 3200 K for 4.5 ps, cooled it to 1400 K in 9 ps and then to 100 K, and relaxed it. r²SCAN at 500 eV (PAW, Γ point, dipole correction) then relaxed it for up to 12 steps, towards 0.12 eV/Å. Atoms tagged 0 stayed where the potentials put them, and those tagged 2 moved as one body. The undoped stacks' and crystalline oxides' values were calculated beforehand in the DFT code, with the same PAW files. A threshold shift is the vacuum step of a blank, which is the same stack with a layer of HfO₂, less this stack's.", "check_against_measurements": "This method missed its check: for six elements, differences between mean shifts were 0.32 V off, where 0.25 was allowed and predicting no change gives 0.44. That supports a large change's direction, and not its size. The other quantities are unchecked. No measured shift was compared for B. No measured shift was compared for Lu.", "limits": "There is no silicon channel, gate metal or fixed charge, and the layer was put at the interface by hand. The potentials have no explicit long-range electrostatics. PET-MAD's energies favour large dipoles more than r²SCAN's do, so it probably exaggerates differences between layers. The slab's free faces can set its gap. The melt's height is fixed by an assumed volume for each oxide, which the added thickness mostly repeats.", "note": "This is one small glass. Its step scatters from glass to glass by 0.6 to 1.2 V, depending on the layer, so only the mean of many is a prediction. A state's shares are as the DFT code divides it among the atoms, and another division would give other shares.", "zero_of_the_shifts": "The blank only adds HfO₂ to HfO₂, which should shift nothing, yet its vacuum step lies 0.26 ± 0.05 V from that of the stack with no layer, for an unknown cause. So the zero of these shifts is unsure by about that much, and those from the blank were mostly more negative than the measured ones. This layer's mean shift is negative from the blank and positive from the stack with no layer, so the calculation doesn't show which way it moves a threshold.", "threshold_shift_of_all_cells_V": {"mean": -0.133, "standard_error": 0.079, "cells": 128, "mean_from_the_stack_with_no_layer": 0.132}, "r2SCAN": {"vacuum_step_hafnia_less_silica_eV": -2.048, "slab_gap_eV": 4.108, "highest_filled_state_shares": {"O": 0.95, "Si": 0.03, "Hf": 0.0, "Lu": 0.01, "B": 0.0}, "lowest_empty_state_shares": {"O": 0.39, "Si": 0.0, "Hf": 0.58, "Lu": 0.0, "B": 0.03}, "threshold_shift_V": 0.489, "largest_force_left_eV_per_angstrom": 0.1, "dopants": {"B": {"effective_coordination_number": 3.08, "oxygen_bond_angstrom": 1.383, "share_of_its_oxygens_on_Si": 0.16, "share_of_its_oxygens_on_Hf": 0.79}, "Lu": {"effective_coordination_number": 4.72, "oxygen_bond_angstrom": 2.196, "share_of_its_oxygens_on_Si": 0.27, "share_of_its_oxygens_on_Hf": 0.73}}, "Si_O_Si_bridges": 45, "oxygens_on_one_Si": 6, "O_O_bonds": 0}, "structure_from_the_learned_potentials": {"cell_angstrom": [10.5, 10.5, 29.0], "elements": "O O Si O O O O Si Si O O Si O O O Si O O Si Si Si O O Si O O O Si O O Si Si O O O O O Si Si O O O Si Si O O Si O O Si O O O O O O O O O Si O Si Si O O O O Si Si O O Si O Hf O Hf O Hf Hf O O Hf Hf O O O O Hf O O O O O O O Hf O Hf O Hf O Hf O O Hf O O Hf O O O Hf O Hf O O O O O Hf O O O Hf O O O O Hf Hf O Hf Hf Hf O O O Hf O O O O O Hf O O O Lu O B O B O O O O B O B O O B B Lu", "tags": "01110100010100111001001000001100110001001010111011101010000110101111011111221112112122221122211211111212211122222222111112111212122112122221122211111111111111111111", "positions_angstrom": [[2.293, 9.936, 7.358], [7.893, 2.526, 11.663], [3.728, 6.917, 11.313], [2.797, 5.714, 10.746], [10.026, 10.475, 7.563], [6.851, 10.285, 13.561], [7.614, 9.796, 6.254], [3.198, 8.731, 6.764], [0.568, 2.601, 8.831], [3.083, 3.42, 13.594], [9.346, 1.275, 5.466], [3.559, 9.849, 11.083], [1.461, 1.271, 8.839], [9.196, 4.045, 5.598], [4.864, 1.537, 12.707], [6.54, 6.124, 9.952], [4.641, 9.597, 12.256], [6.15, 9.936, 8.41], [1.002, 10.329, 8.257], [7.041, 3.892, 12.02], [3.392, 6.002, 7.64], [3.493, 7.612, 7.916], [7.926, 6.948, 10.14], [0.441, 7.893, 5.963], [5.853, 1.203, 6.448], [0.282, 7.858, 7.605], [1.754, 5.787, 7.706], [6.083, 5.442, 6.905], [3.758, 1.218, 17.556], [4.196, 0.169, 9.833], [0.398, 6.431, 8.415], [9.341, 2.633, 6.387], [6.918, 4.68, 10.597], [3.707, 3.25, 10.956], [2.081, 8.043, 5.691], [0.166, 2.857, 7.289], [4.703, 9.292, 6.282], [2.99, 4.301, 9.958], [6.062, 10.117, 6.793], [10.09, 9.16, 5.382], [5.572, 3.913, 12.661], [6.029, 2.026, 8.909], [9.552, 4.67, 13.077], [9.2, 10.286, 6.158], [0.705, 9.608, 9.725], [1.553, 3.747, 9.457], [0.803, 10.228, 11.236], [9.614, 5.577, 7.819], [6.514, 0.35, 10.954], [4.211, 3.014, 12.522], [9.794, 2.625, 9.84], [6.267, 6.156, 8.348], [10.206, 3.272, 12.51], [4.55, 5.86, 6.438], [10.114, 0.791, 11.603], [10.116, 6.56, 5.451], [7.469, 5.895, 6.132], [5.995, 3.833, 6.909], [8.076, 2.392, 7.366], [5.748, 0.532, 9.546], [3.129, 8.313, 10.741], [9.087, 5.544, 6.243], [9.488, 2.275, 11.4], [3.85, 4.76, 8.609], [9.273, 8.299, 11.767], [9.719, 5.781, 11.942], [5.266, 6.729, 10.774], [9.338, 6.939, 10.901], [6.465, 2.39, 7.391], [2.112, 6.322, 14.825], [0.138, 6.78, 9.933], [5.809, 0.224, 12.451], [1.184, 3.33, 18.686], [8.52, 0.367, 19.104], [4.736, 0.475, 21.609], [8.228, 1.737, 23.188], [2.602, 9.891, 19.919], [1.176, 5.58, 19.298], [3.137, 3.234, 18.052], [6.474, 2.888, 23.616], [9.211, 0.779, 15.289], [4.512, 0.413, 19.388], [9.974, 4.323, 22.085], [9.733, 1.947, 19.563], [4.736, 5.725, 21.603], [9.981, 0.446, 23.562], [1.225, 0.48, 21.604], [4.73, 6.984, 23.185], [1.468, 0.417, 17.817], [10.395, 7.208, 19.468], [9.984, 8.138, 23.614], [8.232, 8.453, 21.801], [4.733, 8.452, 21.796], [6.434, 6.871, 19.857], [5.111, 3.788, 18.252], [4.729, 1.737, 23.188], [9.546, 9.573, 17.766], [4.964, 5.574, 19.458], [4.905, 6.707, 17.792], [6.13, 8.341, 18.356], [6.576, 9.835, 19.785], [1.226, 1.738, 23.186], [0.816, 9.13, 12.453], [1.225, 3.204, 21.795], [1.228, 6.988, 23.181], [10.058, 2.878, 16.167], [3.079, 4.739, 19.802], [9.623, 3.494, 18.071], [6.485, 0.447, 23.559], [4.728, 3.199, 21.793], [2.978, 5.695, 23.547], [9.981, 9.575, 22.088], [8.224, 5.73, 21.604], [2.977, 4.318, 22.082], [8.226, 3.203, 21.797], [1.22, 5.728, 21.601], [2.173, 2.232, 16.359], [1.319, 8.074, 16.722], [6.445, 4.175, 19.999], [0.068, 6.817, 15.659], [0.319, 5.491, 17.296], [2.978, 8.135, 23.613], [3.114, 1.997, 19.798], [3.089, 6.88, 16.795], [9.931, 4.679, 19.969], [6.479, 5.695, 23.561], [8.526, 1.699, 17.444], [6.478, 8.137, 23.618], [1.01, 8.788, 18.691], [6.484, 9.57, 22.09], [8.236, 0.48, 21.606], [1.205, 1.297, 19.746], [8.465, 6.182, 19.532], [6.477, 4.322, 22.087], [7.299, 9.324, 16.929], [9.976, 2.889, 23.614], [2.978, 0.446, 23.555], [8.23, 6.985, 23.189], [2.977, 2.887, 23.613], [2.392, 7.178, 18.803], [10.244, 9.996, 19.975], [1.231, 8.455, 21.791], [9.975, 5.696, 23.557], [2.982, 9.571, 22.088], [2.298, 0.3, 11.462], [8.18, 4.851, 18.117], [3.578, 6.849, 12.924], [1.707, 3.915, 15.065], [9.894, 8.124, 14.056], [5.984, 3.159, 19.149], [2.931, 4.846, 16.835], [3.271, 6.952, 14.233], [7.944, 4.553, 13.217], [6.161, 1.843, 19.239], [8.957, 7.774, 16.247], [10.329, 5.089, 14.436], [8.572, 8.597, 17.344], [8.146, 7.822, 18.46], [10.186, 8.481, 12.785], [4.496, 9.371, 18.18], [4.046, 7.559, 15.172], [2.44, 1.118, 17.111], [9.28, 1.725, 16.206], [8.23, 9.555, 14.886]]}, "structure_after_r2SCAN": {"cell_angstrom": [10.5, 10.5, 29.0], "elements": "O O Si O O O O Si Si O O Si O O O Si O O Si Si Si O O Si O O O Si O O Si Si O O O O O Si Si O O O Si Si O O Si O O Si O O O O O O O O O Si O Si Si O O O O Si Si O O Si O Hf O Hf O Hf Hf O O Hf Hf O O O O Hf O O O O O O O Hf O Hf O Hf O Hf O O Hf O O Hf O O O Hf O Hf O O O O O Hf O O O Hf O O O O Hf Hf O Hf Hf Hf O O O Hf O O O O O Hf O O O Lu O B O B O O O O B O B O O B B Lu", "tags": "01110100010100111001001000001100110001001010111011101010000110101111011111221112112122221122211211111212211122222222111112111212122112122221122211111111111111111111", "positions_angstrom": [[2.293, 9.936, 7.358], [7.889, 2.506, 11.646], [3.73, 6.939, 11.2], [2.777, 5.736, 10.678], [10.026, 10.475, 7.563], [6.862, 10.257, 13.548], [7.614, 9.796, 6.254], [3.198, 8.731, 6.764], [0.568, 2.601, 8.831], [3.1, 3.384, 13.512], [9.346, 1.275, 5.466], [3.57, 9.867, 11.052], [1.461, 1.271, 8.839], [9.196, 4.045, 5.598], [4.911, 1.533, 12.665], [6.562, 6.134, 9.937], [4.641, 9.594, 12.235], [6.15, 9.936, 8.41], [1.002, 10.329, 8.257], [7.065, 3.887, 12.01], [3.392, 6.002, 7.64], [3.493, 7.612, 7.916], [7.921, 6.999, 10.12], [0.441, 7.893, 5.963], [5.853, 1.203, 6.448], [0.282, 7.858, 7.605], [1.754, 5.787, 7.706], [6.083, 5.442, 6.905], [4.038, 1.016, 17.263], [4.212, 0.213, 9.83], [0.398, 6.431, 8.415], [9.341, 2.633, 6.387], [6.965, 4.706, 10.604], [3.736, 3.257, 10.912], [2.081, 8.043, 5.691], [0.166, 2.857, 7.289], [4.703, 9.292, 6.282], [2.983, 4.302, 9.938], [6.062, 10.117, 6.793], [10.09, 9.16, 5.382], [5.592, 3.914, 12.637], [6.029, 2.026, 8.909], [9.58, 4.648, 13.01], [9.2, 10.286, 6.158], [0.714, 9.599, 9.712], [1.54, 3.748, 9.464], [0.827, 10.236, 11.208], [9.614, 5.577, 7.819], [6.545, 0.314, 10.94], [4.247, 3.001, 12.463], [9.782, 2.599, 9.82], [6.267, 6.156, 8.348], [10.22, 3.253, 12.449], [4.55, 5.86, 6.438], [10.116, 0.763, 11.59], [10.116, 6.56, 5.451], [7.469, 5.895, 6.132], [5.995, 3.833, 6.909], [8.076, 2.392, 7.366], [5.769, 0.535, 9.542], [3.139, 8.347, 10.656], [9.087, 5.544, 6.243], [9.481, 2.243, 11.374], [3.85, 4.76, 8.609], [9.287, 8.284, 11.787], [9.687, 5.754, 11.871], [5.271, 6.74, 10.711], [9.332, 6.951, 10.873], [6.465, 2.39, 7.391], [2.294, 6.235, 14.735], [0.144, 6.811, 9.926], [5.829, 0.201, 12.426], [1.424, 3.166, 18.441], [8.718, 0.26, 18.793], [5.002, 0.307, 21.312], [8.494, 1.569, 22.89], [2.901, 9.692, 19.658], [1.483, 5.4, 19.011], [3.41, 3.04, 17.806], [6.74, 2.72, 23.319], [9.361, 0.764, 14.972], [4.757, 0.189, 19.088], [10.24, 4.154, 21.788], [9.934, 1.82, 19.279], [5.001, 5.556, 21.306], [10.247, 0.278, 23.265], [1.49, 0.312, 21.307], [4.996, 6.816, 22.888], [1.74, 0.276, 17.587], [10.697, 7.049, 19.172], [10.249, 7.969, 23.318], [8.497, 8.285, 21.504], [4.998, 8.283, 21.499], [6.715, 6.663, 19.564], [5.39, 3.552, 17.971], [4.994, 1.569, 22.891], [9.835, 9.568, 17.426], [5.248, 5.36, 19.15], [5.211, 6.508, 17.513], [6.385, 8.168, 18.116], [6.68, 9.662, 19.566], [1.491, 1.569, 22.889], [0.879, 9.099, 12.389], [1.49, 3.036, 21.498], [1.493, 6.82, 22.884], [10.302, 2.82, 15.872], [3.367, 4.531, 19.553], [9.85, 3.435, 17.809], [6.75, 0.278, 23.262], [4.993, 3.03, 21.496], [3.243, 5.527, 23.25], [10.246, 9.406, 21.791], [8.489, 5.562, 21.307], [3.242, 4.15, 21.785], [8.491, 3.035, 21.5], [1.485, 5.56, 21.304], [2.423, 2.093, 16.142], [1.555, 7.955, 16.576], [6.73, 3.954, 19.706], [0.235, 6.762, 15.538], [0.564, 5.284, 17.054], [3.244, 7.967, 23.316], [3.36, 1.802, 19.509], [3.355, 6.78, 16.627], [10.193, 4.551, 19.684], [6.744, 5.527, 23.264], [8.76, 1.66, 17.149], [6.744, 7.968, 23.321], [1.315, 8.664, 18.496], [6.749, 9.402, 21.793], [8.502, 0.311, 21.309], [1.409, 1.187, 19.469], [8.77, 6.14, 19.286], [6.742, 4.154, 21.79], [7.541, 9.3, 16.806], [10.241, 2.72, 23.318], [3.244, 0.277, 23.258], [8.495, 6.816, 22.892], [3.243, 2.718, 23.316], [2.696, 7.021, 18.625], [10.49, 9.866, 19.689], [1.496, 8.286, 21.494], [10.24, 5.528, 23.26], [3.247, 9.402, 21.791], [2.313, 0.319, 11.444], [8.453, 4.854, 17.846], [3.612, 6.857, 12.795], [1.753, 3.853, 15.005], [10.03, 8.08, 14.023], [6.289, 2.937, 18.85], [3.136, 4.75, 16.748], [3.401, 6.912, 14.106], [7.979, 4.519, 13.219], [6.519, 1.623, 18.92], [9.102, 7.579, 16.246], [10.422, 5.099, 14.312], [8.848, 8.566, 17.231], [8.455, 7.995, 18.498], [10.265, 8.45, 12.741], [4.709, 9.12, 17.888], [4.221, 7.529, 14.996], [2.709, 0.956, 16.857], [9.484, 1.686, 15.908], [8.343, 9.514, 14.759]]}, "run_times": ["melt and quench of 2 cells with the learned potential PET-MAD, 64 runs (164 atoms): 1,990 to 3,538 s each on 4 vCPUs (AMD EPYC, Intel Xeon).", "r²SCAN relaxation, 128 runs (164 atoms): 103 to 1,039 s each on 16 vCPUs (AMD EPYC, Intel Xeon).", "HSE06 single point, 4 runs (164 atoms): 439 to 869 s each on 16 vCPUs (AMD EPYC, Intel Xeon)."]}